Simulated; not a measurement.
{"formula": "K2Si4O9", "space_group": "P6_3/m", "property": "Seebeck coefficient against doping and temperature", "of": {"carriers": "holes"}, "method": {"name": "Boltzmann equation at a constant relaxation time, on HSE06's bands with spin–orbit coupling, as our own script fitted them to its levels and r²SCAN's", "program": "The DFT code and BoltzTraP2 26.3.1", "known_error": "In our only tests with gaps over 1 eV in r²SCAN, on three oxides and TiCoSb, whose gaps reach 2.2 eV, it fell short of all 14 measured coefficients, typically by a third. Our checks add no k-points between the lines that a note describes, so a value can occasionally be off by several times what they show, above all where many bands cross near an edge, as in a supercell."}, "notes": ["Each mass is that of one parabolic band with as many holes and the same conductivity or Seebeck coefficient.", "The values without an axis are for grains of all orientations side by side.", "While one sign of carrier conducts, the coefficient depends on how the relaxation time changes with energy, and not on its length. The second set of values has scattering in proportion to the density of states, which in doped crystals missed measurements by more, nearly always falling short, and sometimes had the wrong sign.", "Doping only moves the Fermi level in the static crystal's bands, which is crude at 10²¹ per cm³. Phonon drag and polarons are left out, and whether the crystal can be so doped or so heated isn't calculated.", "The remaining notes are on the crystal's structure and ground state.", "The measured crystal that matches it was made under high pressure, and may be only metastable at normal pressure.", "The gap in r²SCAN is typically 20 to 30% too narrow, by our tests."], "caution": "Some of these results are doubtful; see the notes after them.", "values": {"net_doping_per_cm3": [1e+18, 1e+19, 1e+20, 1e+21], "seebeck_coefficient_microvolt_per_K": {"300 K": [693, 494, 297, 114], "600 K": [763, 564, 366, 173], "900 K": [799, 600, 402, 205]}, "seebeck_coefficient_with_scattering_by_density_of_states_microvolt_per_K": {"300 K": [664, 466, 271, 91], "600 K": [732, 533, 335, 140], "900 K": [768, 569, 371, 174]}, "seebeck_coefficient_by_axis_microvolt_per_K": {"a": {"300 K": [682, 484, 287, 107], "600 K": [756, 558, 360, 168], "900 K": [796, 597, 399, 204]}, "c": {"300 K": [701, 503, 306, 118], "600 K": [768, 569, 371, 176], "900 K": [801, 602, 404, 206]}}, "conductivity_over_relaxation_time_1e18_per_ohm_m_s": {"300 K": [0.011, 0.11, 1.1, 9.8], "600 K": [0.0093, 0.093, 0.92, 8.6], "900 K": [0.0077, 0.077, 0.77, 7.2]}, "conductivity_over_relaxation_time_by_axis_1e18_per_ohm_m_s": {"a": {"300 K": [0.0073, 0.073, 0.72, 6.1], "600 K": [0.0058, 0.058, 0.57, 5.2], "900 K": [0.0047, 0.047, 0.47, 4.3]}, "c": {"300 K": [0.018, 0.18, 1.8, 17], "600 K": [0.016, 0.16, 1.6, 15], "900 K": [0.014, 0.14, 1.4, 13]}}, "fermi_level_below_the_valence_band_top_eV": {"300 K": [-0.15, -0.09, -0.03, 0.06], "600 K": [-0.35, -0.23, -0.11, 0.03], "900 K": [-0.57, -0.39, -0.21, -0.02]}, "conductivity_mass_in_electron_masses": {"300 K": [2.6, 2.6, 2.6, 2.9], "600 K": [3.0, 3.0, 3.1, 3.3], "900 K": [3.7, 3.7, 3.7, 3.9]}, "seebeck_mass_in_electron_masses": {"300 K": [4.7, 4.7, 4.6, 4.2], "600 K": [4.0, 4.0, 4.0, 3.8], "900 K": [3.5, 3.5, 3.5, 3.3]}, "highest_power_factor_over_relaxation_time_1e10_W_per_m_K2_s": {"300 K": 14, "600 K": 26, "900 K": 30}, "doping_at_that_power_factor_per_cm3": {"300 K": 5e+20, "600 K": 1e+21, "900 K": 1e+21}, "seebeck_coefficient_at_that_power_factor_microvolt_per_K": {"300 K": 165, "600 K": 176, "900 K": 205}, "gap_of_these_bands_eV": 6.64}, "structure": {"cell": {"a": 6.615, "c": 9.532}, "sites": [["K", "4f", "1/3", "2/3", 0.0569], ["Si", "2b", 0, 0, 0], ["Si", "6h", 0.3652, 0.1307, 0.25], ["O", "6h", 0.4907, 0.4173, 0.25], ["O", "12i", 0.0212, 0.7896, 0.6061]], "relaxed_in": "r²SCAN", "starting_structure": "a measured one from the Crystallography Open Database"}, "ground_state": {"method": "r²SCAN", "program": "dft", "energy_above_hull_meV_per_atom": 0, "magnetic_order": "none"}, "notes_on_the_results": {"notes": ["The bands are r²SCAN's, corrected by a fit to HSE06's own levels at 36 k-points. Near the edges the fit misses a point that is left out of it by about 2 meV, on average.", "The bands have a gap of 6.64 eV, against a gap of 5.57 eV in r²SCAN with spin–orbit coupling.", "Within 0.3 eV of their top, the valence bands have maxima at M (3 valleys). Valleys with a barrier of under 15 meV between them count as one. Where two bands cross, the interpolation can make the crossing look like a valley.", "The sums count the calculated bands' states within 1.2 eV of the band edges, with BoltzTraP2's limit on the Fermi function's argument (fd._FD_XMAX) set to 60. For the second set, our script finds the mean squared velocity at each energy in bins of 0.005 meV, on up to eight randomly shifted k-meshes.", "BoltzTraP2 interpolated the bands from 243 k-points that symmetry leaves distinct, and misses further points near the edges by about 1 meV. The crystal's lattice planes lie up to 9.5 Å apart, so each k-point near a band edge was put on a line of 16 across the zone, at right angles to those planes. As a check, the sums were repeated with lines of half as many, and with a Fourier series that is smoother from one line to the next, each time with other random shifts. That changes the given tables of Seebeck coefficients and conductivities by 3% or less, with a coefficient's size taken as at least 86 μV/K and at most 500.", "The highest power factor is sought among the dopings of 10¹⁷ to 10²¹ per cm³ that give the coefficient the carriers' own sign, and leave the Fermi level within 0.5 eV of the gap. At 900 K it is still rising at one of those limits."]}, "run_times": {"this_property": ["r²SCAN+SOC single point with band energies, 5 runs (30 atoms, 48 k-points): from 15 s (bands at 3 k-points) to 58 s (bands at 56 k-points) on 16 vCPUs (AMD EPYC), summing to 2.7 min.", "Gaussian-process model of a hybrid's correction to the bands, 3 runs: 2 s each on 4 vCPUs (AMD EPYC), summing to 6 s.", "HSE06+SOC single point with band energies, 4 runs (30 atoms, 18 k-points, light settings): from 95 s (bands at 6 k-points) to 2.0 min (bands at 9 k-points) on 32 vCPUs (AMD EPYC), summing to 7.4 min.", "r²SCAN+SOC single point with band energies, 2 runs (30 atoms, 48 k-points): 2.6 min (bands at 75 k-points) and 3.8 min (bands at 74 k-points) on 16 vCPUs (Intel Xeon).", "BoltzTraP2, band interpolation and Boltzmann transport, 3 runs (30 atoms, 13 bands): from 16 s to 21 s (both of those: 243 irreducible k-points) on 4 vCPUs (AMD EPYC), summing to 53 s.", "BoltzTraP2, band interpolation and search for valleys (30 atoms, 13 bands, 100 irreducible k-points): 3 s on 4 vCPUs (AMD EPYC).", "Together these used 6.5 vCPU-hours."]}}